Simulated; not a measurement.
{"material": "amorphous In₆₁Si₂₁Ga₁₁W₇ oxide", "nominal_atomic_percent": {"Ga": 4.06, "In": 22.51, "O": 63.1, "Si": 7.75, "W": 2.58}, "how_its_cells_were_made": "The learned potential PET-MAD-S 1.6 cooled 6 melts of about 98 atoms (starting temperature 3200 to 3900 K) at 70 to 87 K/ps, with its pressure corrected to DFT's, to 45% of their starting temperature, and then to 300 K in a few ps. VASP, in r²SCAN+rVV10 without spin, then relaxed each glass's atoms and volume at 0 K. Springs kept the hot anions from pairing. So fast a quench leaves more disorder than a real glass has, and the composition may really crystallise or unmix.", "cell": "Number 1 of 5. One cell's values scatter about the glass's.", "atoms_in_the_cell": {"Ga": 4, "In": 22, "O": 62, "Si": 7, "W": 3}, "structure": {"method": "A learned potential's quench, last relaxed in r²SCAN+rVV10 by our DFT code.", "cubic_cell_side_angstrom": 10.687, "positions_angstrom": {"Ga": [[7.0, 10.26, 10.03], [2.28, 5.12, 7.42], [9.29, 0.57, 1.54], [4.16, 9.58, 9.16]], "In": [[2.45, 8.58, 5.91], [0.5, 0.11, 4.6], [4.68, 1.5, 10.38], [1.78, 0.24, 8.36], [9.78, 9.0, 9.82], [1.76, 5.08, 4.5], [7.91, 8.8, 2.74], [8.67, 5.42, 3.65], [2.32, 3.76, 10.5], [7.62, 3.01, 9.69], [3.19, 2.8, 2.68], [2.13, 7.64, 9.47], [2.85, 2.1, 5.7], [1.78, 0.15, 1.2], [8.16, 1.01, 4.6], [9.95, 3.56, 6.28], [5.61, 0.99, 7.15], [7.53, 5.49, 7.14], [10.44, 7.06, 6.47], [10.31, 5.54, 9.62], [5.77, 3.65, 5.07], [5.3, 5.44, 1.77]], "O": [[9.13, 1.63, 10.51], [2.36, 9.79, 10.11], [3.87, 0.7, 8.5], [6.33, 6.96, 8.16], [10.01, 1.76, 5.17], [10.59, 9.86, 0.87], [0.43, 8.8, 5.49], [3.64, 9.02, 4.36], [8.36, 7.47, 6.69], [1.24, 3.72, 2.99], [1.93, 6.49, 6.24], [10.4, 5.5, 4.93], [0.35, 4.1, 0.51], [6.64, 1.22, 9.06], [4.05, 5.31, 7.73], [7.74, 10.09, 6.11], [4.49, 0.67, 5.32], [3.59, 3.82, 4.52], [1.76, 0.44, 6.31], [3.7, 10.26, 2.02], [1.04, 2.11, 9.32], [5.84, 8.16, 5.71], [5.1, 1.67, 2.84], [9.77, 7.51, 2.72], [0.19, 7.64, 8.61], [7.52, 7.21, 4.08], [6.15, 9.87, 3.44], [4.25, 7.74, 9.73], [6.31, 3.89, 3.01], [5.93, 5.65, 5.6], [9.7, 5.3, 7.61], [1.76, 6.86, 3.37], [2.88, 1.88, 0.76], [8.09, 4.3, 5.45], [5.27, 10.17, 10.58], [4.99, 6.75, 3.36], [1.51, 3.73, 6.43], [10.34, 0.09, 8.69], [6.42, 3.99, 8.18], [6.24, 2.67, 0.65], [0.1, 1.7, 1.9], [9.25, 10.34, 3.39], [7.94, 9.25, 8.77], [9.29, 3.91, 2.46], [9.32, 2.66, 8.22], [7.48, 6.0, 1.8], [1.34, 7.39, 0.74], [1.73, 5.42, 9.18], [5.6, 9.59, 7.84], [6.81, 7.52, 10.58], [3.5, 4.48, 1.47], [2.47, 1.11, 3.77], [8.22, 5.01, 10.07], [5.41, 5.46, 10.35], [6.79, 1.97, 5.73], [2.8, 8.89, 7.86], [8.02, 9.93, 0.88], [4.54, 2.9, 6.86], [9.35, 7.1, 0.08], [4.06, 3.27, 9.4], [7.77, 1.6, 2.55], [1.3, 9.54, 2.95]], "Si": [[5.62, 6.87, 9.63], [4.79, 3.95, 8.13], [5.97, 6.94, 4.61], [6.43, 2.43, 2.25], [7.91, 6.36, 0.31], [10.15, 1.65, 9.2], [0.01, 3.37, 1.97]], "W": [[7.06, 8.75, 7.04], [4.44, 10.45, 3.63], [0.79, 7.92, 2.35]]}}, "density": {"method": "The volume that VASP's r²SCAN+rVV10 gave after the learned potential's quench.", "known_error": "It was 4% from the measured density (root mean square) in 45 oxide glasses and dense films.", "g_per_cm3": 6.18}, "thermal_conductivity": {"method": "Calculated by the harmonic theory of Allen and Feldman, in r²SCAN+rVV10 without spin, by our plane-wave PAW DFT code. That relaxed the cell's atoms again at its volume, to 0.003 eV/Å, and found its force constants by perturbation theory, at 500 eV and Γ. They were interpolated to 4×4×4 wavevectors, with the long-ranged forces of the Born charges. A mode's diffusivity sums its couplings to the others by the heat flux, and we gave that sum's delta function a Gaussian's standard deviation of 1.1 meV, which is four spacings of the lower half of the modes. The modes have Bose–Einstein statistics, and the structure is frozen at every temperature. Anharmonicity, the long free paths of sound waves, any electrons' heat and a film's interfaces are left out.", "known_error": "It usually reads low, and it failed its check on films. For about 55 bulk oxide glasses at room temperature, it gave a median 0.8 of the measured value, and 0.65 to 1.1 for eight in ten. About a quarter of those were measured as diffusivities, which we multiplied by our own heat capacities. For 19 oxide and nitride films the median was 0.8 too, but that range was 0.5 to 1.6, and it predicted the changes between one laboratory's films no better than assuming none. In–Zn and In–Ga–Zn oxides read 0.45 to 0.75, and no oxide of Hf or Zr could be checked. Other temperatures are nearly unchecked, and the cold values can be much lower still, as Si₃N₄'s was at 100 K.", "at_300_k_w_per_m_k": 0.693, "along_x_y_and_z_at_300_k_w_per_m_k": [0.725, 0.658, 0.697], "by_temperature_w_per_m_k": {"100 K": 0.385, "150 K": 0.509, "200 K": 0.593, "250 K": 0.652, "300 K": 0.693, "400 K": 0.746, "500 K": 0.776, "600 K": 0.794}}, "dielectric_response": {"method": "Perturbation theory in r²SCAN+rVV10 by our DFT code, on a shifted 2×2×2 mesh, with the ions' part from the harmonic modes at Γ. One soft mode can dominate that part in a cell.", "known_error": "These weren't themselves checked against measurements. In 356 oxide cells both constants were a median 2% above those of a method in VASP, whose static constant erred by about 25% against measured oxides. That one was 1.6 to 1.8 times too high for five of nine films with much La or Zr, and only 0.4 to 0.6 of the four highest measured constants, those of Nb₂O₅, SrTa₂O₆, LaLuO₃ and a bismuth borate.", "electronic_dielectric_constant": 3.93, "static_dielectric_constant": 13.4, "mean_born_charges_e": {"Ga": 3.09, "In": 3.39, "O": -2.05, "Si": 3.31, "W": 5.61}}, "notes_on_the_results": {"remarks": ["One melt gave no relaxation. The relaxation stalled."]}, "run_times": ["r²SCAN+rVV10 relaxation, perturbation theory with a field and Allen–Feldman sums in our DFT code (98 atoms): 509 s on 16 vCPUs (AMD EPYC)."]}